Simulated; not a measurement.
{"property": "how strain changes a hop's barrier", "host": "zinc-blende BN", "formula": "BN", "defect": "an interstitial H", "symbol": "H_i", "method": "Plane-wave PAW DFT, in a supercell of 256 sites with one k-point away from Γ, Gaussian smearing of 0.01 eV and no symmetry, at 0 K and without vibrations, dispersion or spin–orbit coupling. The starts are the lowest form and the highest saddle of the lowest path for long-range travel that a search with elastic bands had found in r²SCAN, without strain and with an older build. r²SCAN relaxed the atoms to 0.005 eV/Å without strain, and to 0.01 at each strain of the series. The saddle, to twice those forces, came from a minimum-mode search that tested its curvature and order once but not its ends, and was mostly followed by relaxations across that mode and our own Newton steps along it. HSE06 and PBEsol each moved the atoms again, without strain. Each method has its own lattice and elastic constants, and its cutoff's middle is 570 eV in r²SCAN, 510 eV in HSE06 and 510 eV in PBEsol. Each relaxed cell was searched for lower electronic states. A strained one starts from the unstrained structure and magnetic order, so another form may come lower under strain. Dipoles come from the stress less the perfect supercell's, averaged over the defect's own symmetry. Charged formation energies have Kumagai and Oba's correction, with r²SCAN's static permittivity and its slope in the strain. Their dipoles take the band edge's own slope, in place of the program's estimated offset. A barrier is a plain difference of energies.", "known_error": "This kind missed its check against measurements. The main methods missed five measured migration volumes, all small, by 93% of their mean size on average. Only one was in a host with a gap, germanium, where r²SCAN has the right sign but over twice the size. No saddle's anisotropy was checked. A migration volume can depend on the supercell's size, mostly in oxides and Ge. In r²SCAN a larger supercell changed 13 of 77 migration volumes by over 10% and 0.5 Å³, with a median of 19% among those. Ten of them were among the 32 in oxides, and two among the five in Ge.", "definitions": "Strain and stress are positive in tension. The conventional cell's a lies along x and its b in the plane of x and y, and tensors are listed as xx, yy, zz, yz, xz and xy. The elastic dipole is minus the formation energy's slope in the strain, with the atoms' chemical potentials fixed. The relaxation volume is that energy's slope in the pressure, where 1 Å³ is 6.24 meV/GPa. It's the crystal's change of volume at a fixed number of sites. An atom's listed neighbours are only its nearest, and may leave out bonds that are over about a tenth longer. A charged defect's values depend on where its electrons go, and have the Fermi level tied to the valence band's top unless they name the conduction band. Where a strain splits either edge, dipoles and slopes take its mean. The barrier is the saddle's energy over the lowest form's, which needn't lie beside it, and leaves out the defect's formation. The migration dipole is the saddle's less the mean over the lowest form's orientations, and a positive migration volume means that pressure raises the barrier. Under biaxial strain the crystal is a film on the named plane with a free face, and under uniaxial stress a bar along the named direction with free sides, both by linear elasticity. Slopes are for the printed orientation under each equivalent plane or direction. The series takes at each sign the one that lowers the energy most, as if the defect could turn, and does so for the form and the saddle separately, so it gives the easiest copy of this hop, which needn't be enough for long-range travel. The barrier's slopes hold only while a strain splits the lowest form's orientations by less than kT.", "notes": ["This charge needn't be the stable one at a given Fermi level."], "host_crystal": {"space_group": "F-43m", "a_b_c_Å": {"r²SCAN": [3.61, 3.61, 3.61], "HSE06": [3.596, 3.596, 3.596], "PBEsol": [3.606, 3.606, 3.606]}, "volume_per_atom_Å3": {"r²SCAN": 5.88, "HSE06": 5.81, "PBEsol": 5.86}, "bulk_modulus_GPa": {"r²SCAN": 390, "HSE06": 404, "PBEsol": 386}, "elastic_constants_in_r²SCAN_GPa": {"C11": 823, "C12": 174, "C44": 467}, "band_gap_eV": {"r²SCAN": 5.0, "HSE06": 5.8, "PBEsol": 4.29}, "gap_under_pressure_meV_per_GPa": {"r²SCAN": 3.3, "HSE06": 3.3, "PBEsol": 2.7}}, "lowest_form": {"charge": -1, "net_spin_μB": 0, "structure_in_r²SCAN": {"point_group_within_0.04_Å": "3m", "in_words": "One H lies between the sites, with 1 B at 1.18 Å. The host's other largest moves are B by 0.36 Å.", "nearest_atoms_Å": ["H 0.00 0.00 0.00", "B -0.68 0.68 0.68"]}, "Bader_charges_and_volumes_in_r²SCAN": "H -0.66 e and 2.7 Å³; the perfect host's B +2.26 e and 1.5 Å³; the perfect host's N -2.26 e and 10.3 Å³", "elastic_dipole_eV": {"r²SCAN": [11.3, 11.3, 11.3, 1.1, -1.1, -1.1], "HSE06": [11.5, 11.5, 11.5, 1.1, -1.1, -1.1], "PBEsol": [10.3, 10.3, 10.3, 0.3, -0.3, -0.3]}, "relaxation_volume_Å3": {"r²SCAN": 4.7, "HSE06": 4.6, "PBEsol": 4.3}, "relaxation_volume_with_the_Fermi_level_at_the_conduction_band_Å3": {"r²SCAN": 4.1, "HSE06": 4.0, "PBEsol": 3.8}}, "saddle": {"charge": -1, "net_spin_μB": 0, "structure_in_r²SCAN": {"point_group_within_0.04_Å": "m", "in_words": "One H lies between the sites, with 1 B at 1.09 Å. The host's other largest moves are N by 0.44 Å and B by 0.35 Å.", "nearest_atoms_Å": ["H 0.00 0.00 0.00", "B 0.13 -0.76 -0.76", "N -1.40 0.48 0.48"]}, "Bader_charges_and_volumes_in_r²SCAN": "H -0.60 e and 3.3 Å³", "elastic_dipole_eV": {"r²SCAN": [21.6, 13.7, 13.7, 4.4, -15.0, -15.0], "HSE06": [21.7, 14.0, 14.0, 4.6, -15.2, -15.2], "PBEsol": [20.4, 12.7, 12.7, 4.2, -14.1, -14.1]}, "relaxation_volume_Å3": {"r²SCAN": 6.7, "HSE06": 6.6, "PBEsol": 6.3}, "relaxation_volume_with_the_Fermi_level_at_the_conduction_band_Å3": {"r²SCAN": 6.2, "HSE06": 6.0, "PBEsol": 5.9}}, "hop": {"largest_moves_between_its_ends": "H by (1.3, 0.5, 0.5) Å", "barrier_eV": {"r²SCAN": 1.38, "HSE06": 1.42, "PBEsol": 1.43}, "migration_dipole_eV": {"r²SCAN": [10.3, 2.3, 2.3, 4.4, -15.0, -15.0], "HSE06": [10.2, 2.4, 2.4, 4.6, -15.2, -15.2], "PBEsol": [10.1, 2.4, 2.4, 4.2, -14.1, -14.1]}, "migration_volume_Å3": {"r²SCAN": 2.0, "HSE06": 2.0, "PBEsol": 2.1}, "slopes_of_the_barrier": {"meV_per_%_of_biaxial_strain": {"(0 0 1), (0 1 0)": {"r²SCAN": -116, "HSE06": -115, "PBEsol": -114}, "(1 0 0)": {"r²SCAN": -3, "HSE06": -4, "PBEsol": -1}}, "meV_per_%_of_strain_under_uniaxial_stress": {"[1 1 0], [1 0 1]": {"r²SCAN": 91, "HSE06": 93, "PBEsol": 82}, "[1 -1 0], [1 0 -1]": {"r²SCAN": -208, "HSE06": -209, "PBEsol": -197}, "[0 1 1]": {"r²SCAN": -45, "HSE06": -48, "PBEsol": -42}, "[0 1 -1]": {"r²SCAN": 42, "HSE06": 44, "PBEsol": 41}}}, "classical_rates_with_an_assumed_prefactor_of_1e13_per_s": {"at_400_°C": {"log10_of_hops_per_s": {"r²SCAN": 2.7, "HSE06": 2.3, "PBEsol": 2.3}, "factor_at_1_GPa_of_pressure": {"r²SCAN": 0.8, "HSE06": 0.81, "PBEsol": 0.8}, "range_of_the_methods_in_decades": 0.4}}}, "agreement_of_the_methods": "Each of the defect's volumes and slopes has 3 methods. Of the 10 that aren't close to zero, they agree on every sign, and their range is a median 6% of the largest size.", "series_in_r²SCAN": {"hydrostatic_pressure": {"volume_change_%": [-1.5, 0.0, 1.5], "pressure_GPa": [6.04, 0.0, -5.69], "lowest_form": {"mean_distance_from_H_to_its_1_nearest_B_Å": [1.182, 1.176, 1.172]}, "saddle": {"mean_distance_from_H_to_its_1_nearest_B_Å": [1.084, 1.088, 1.092]}, "barrier_eV": [1.454, 1.377, 1.305]}, "biaxial_strain_on_(0 0 1)_unless_another_is_named": {"strain_%": [-2.0, -1.0, 0.0, 1.0, 2.0], "stress_GPa": [-19.91, -9.59, 0.0, 8.9, 17.17], "volume_change_per_unit_strain": 1.58, "lowest_form": {"mean_distance_from_H_to_its_1_nearest_B_Å": [1.19, 1.183, 1.176, 1.171, 1.167]}, "saddle": {"plane": ["(1 0 0)", "(1 0 0)", null, "(0 0 1)", "(0 0 1)"], "mean_distance_from_H_to_its_1_nearest_B_Å": [1.078, 1.083, 1.088, 1.092, 1.098]}, "barrier_eV": [1.377, 1.378, 1.377, 1.258, 1.134]}, "uniaxial_stress_along_[1 1 0]_unless_another_is_named": {"strain_%": [-1.0, 0.0, 1.0], "stress_GPa": [-9.6, 0.0, 8.99], "volume_change_per_unit_strain": 0.79, "lowest_form": {"direction": ["[1 1 0]", null, "[1 -1 0]"], "mean_distance_from_H_to_its_1_nearest_B_Å": [1.174, 1.176, 1.17]}, "saddle": {"direction": ["[1 1 0]", null, "[1 -1 0]"], "mean_distance_from_H_to_its_1_nearest_B_Å": [1.087, 1.088, 1.092]}, "barrier_eV": [1.296, 1.377, 1.181]}}, "run_times": ["r²SCAN relaxation and search for lower states of the perfect supercell, in the DFT code (256 atoms): 100 s on 8 vCPUs (AMD EPYC).", "r²SCAN relaxation and search for lower states, in the DFT code (257 atoms): 298 s on 8 vCPUs (AMD EPYC 9755).", "r²SCAN relaxations and searches for lower states under strain of the perfect supercell, in the DFT code, 5 runs (256 atoms): 153 to 431 s each on 8 vCPUs (AMD EPYC).", "r²SCAN relaxations and searches for lower states under strain, in the DFT code (257 atoms): 1,367 s on 8 vCPUs (Intel Xeon).", "r²SCAN saddle search and search for lower states, in the DFT code (257 atoms): 1,068 s on 8 vCPUs (AMD EPYC 9755).", "r²SCAN saddle searches and searches for lower states under strain, in the DFT code (257 atoms): 3,166 s on 8 vCPUs (Intel Xeon).", "HSE06 relaxation and search for lower states of the perfect supercell, in the DFT code (256 atoms): 29 s on one H200.", "HSE06 relaxation and search for lower states, in the DFT code (257 atoms): 2,280 s on 8 vCPUs (Intel Xeon).", "HSE06 saddle search and search for lower states, in the DFT code (257 atoms): 1,846 s on 8 vCPUs (Intel Xeon).", "PBEsol relaxation and search for lower states of the perfect supercell, in the DFT code (256 atoms): 63 s on 8 vCPUs (AMD EPYC).", "PBEsol relaxation and search for lower states, in the DFT code (257 atoms): 117 s on 8 vCPUs (Intel Xeon).", "PBEsol saddle search and search for lower states, in the DFT code (257 atoms): 368 s on 8 vCPUs (Intel Xeon)."]}